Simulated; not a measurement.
{"property": "adsorption energy", "adsorbate": "SiCl4", "adsorbate_name": "silicon tetrachloride", "adsorbate_formula": "Cl4Si", "surface": "TiN(111), with a full layer of O in the places of the next N", "series": ["Adsorption of the chlorosilanes on TiN(111), with a full layer of O in the places of the next N, changing the number of Cl", "Adsorption of the methylchlorosilanes on TiN(111), with a full layer of O in the places of the next N, changing the number of Cl", "Adsorption of the compounds SiX4 on TiN(111), with a full layer of O in the places of the next N, changing the ligands", "Adsorption of the compounds MCl4 on TiN(111), with a full layer of O in the places of the next N, changing the central atom M", "Adsorption of SiCl4 on TiN(111), changing how the surface is ended"], "definition": "The energy of the slab with one adsorbate, less those of the relaxed clean slab and the free adsorbate, so that a negative one means binding. It has no zero-point, thermal or spin–orbit term.", "method": "Plane-wave PAW DFT, with a dipole correction and Gaussian smearing of 0.2 eV, extrapolated to none. r²SCAN+rVV10 relaxed the slabs at a cutoff of 570 eV with a shifted 2×2 mesh, and their energies are single points with a shifted 3×3 mesh. rev-vdW-DF2 and vdW-DF2 each relaxed the lowest structure and its references again, with no search of its own (so a looser form may be lower in it) and with the slab scaled to its own lattice, at 510 eV (570 for vdW-DF2). The free adsorbate is in a box, at Γ with 0.01 eV of smearing. The DFT code's cutoffs are the middle of a smooth edge, and its single points have its search for lower electronic states. The slab's runs have no spin.", "slab": "The slab was cut from the bulk crystal, with 7 atomic layers, of which 4 are Ti. The lowest 3 are held at the bulk's places. A held layer of O covers its back. Its cell has 48 Ti, 36 N and 24 O, and one adsorbate on one side, which is 1.08 per nm².", "search": "The learned potential PET-MAD with D3 and another learned potential proposed poses from 208 starts and 48 further moves. DFT took a few steps in 10 trials, and went on to relax 5. The search was for the whole molecule, and didn't look for its reactions, whose products may lie much lower. Starts were put in contact, so a barrier may lie between the gas and a structure here.", "known_errors": "This sort of face wasn't checked against measurements. On others r²SCAN+rVV10 mostly bound small adsorbates too strongly, with mean errors of 23% for atoms, radicals and CO on bare metals, 31% for other molecules there and 41% on bare conducting compounds. Against the RPA on its own structures, on Cu, Ru, Mo and TiN, r²SCAN+rVV10 bound molecules more strongly by 0.42 eV on average (44%, in 38 cases), and atoms and radicals by 0.45 eV (12%, in 17). rev-vdW-DF2 did so by 21% and 13%. In 70 random cases, two searches that were at least as thorough as this one differed by over 0.05 eV in five (by up to 1.2 eV, or about 50%), and in a sixth only one of them found a minimum with the molecule whole. So a lower structure is missed in a few per cent or more. In 25 cases, 1.3 to 2 times the area moved the energy by 0.02 eV on average (1%), and 0.19 at most. On ten metallic faces two more held layers moved CO's and O's energies by 0.06 eV on average (2%), and by 0.13 at most.", "notes": ["The full, ordered layer is an idealised ending."], "adsorption_energy_eV": {"r²SCAN+rVV10": -0.43, "rev-vdW-DF2": -0.36, "vdW-DF2": -0.4}, "agreement": "The 3 functionals agree on the sign. They span 0.07 eV, or 16% of r²SCAN+rVV10's value.", "in_r²SCAN+rVV10": {"geometry": {"about": "A bond here is a distance within 0.4 Å of the sum of two covalent radii, or 0.3 Å with H.", "binding": "No atom of it is within bonding distance of the surface, and it has no ordinary hydrogen bond.", "pair_that_comes_nearest_to_a_bond_ang": {"adsorbate Cl to surface Ti": 3.85}, "height_of_its_lowest_Cl_over_the_outermost_O_ang": 2.91, "its_most_changed_bonds_free_and_adsorbed_ang": {"Si–Cl": [[2.022, 2.023], [2.022, 2.023], [2.022, 2.023], [2.022, 2.022]]}, "largest_move_in_the_slab_but_for_H_ang": {"O": 0.01}, "shortest_distance_to_its_periodic_images_ang": 7.66}, "parts_of_the_energy_eV": {"straining_the_slab": 0.0, "straining_the_adsorbate": 0.0, "joining_the_two_in_those_shapes": -0.43}, "rVV10's_term_within_the_whole_eV": -0.34, "bader_charges_e": {"net_on_the_adsorbate's_atoms": 0.02}, "dipole_of_the_free_adsorbate_debye": 0.0, "work_function_clean_and_covered_eV": [5.64, 5.59], "d_band_centre_of_the_clean_site_from_the_fermi_level_eV": {"Ti": 0.69}, "vibrations": {"about": "Harmonic and unscaled. The slab is fixed. Modes against the surface are rough, and those under 100 cm⁻¹ aren't listed.", "free_per_cm": [614, 611, 611, 416, 218, 218, 218, 145, 145], "adsorbed_per_cm": [616, 604, 604, 415, 219, 218, 218, 148, 148], "change_of_zero_point_energy_on_adsorption_eV": 0.01}, "structure": {"about": "In Å, from the slab's nearest atom, with z along the outward normal.", "cell_ang": [[10.347, 0.0, 0.0], [-5.174, 8.961, 0.0], [0.0, 0.0, 30.0]], "adsorbate": ["Si -3.42 0.00 3.61", "Cl -4.38 -1.66 2.94", "Cl -4.38 1.65 2.94", "Cl -3.41 0.00 5.63", "Cl -1.52 0.00 2.92"], "nearest_atoms_of_the_slab": ["O 0.00 0.00 0.00", "O -5.18 -2.99 0.00", "O -5.18 2.99 0.00", "O -2.59 -1.49 0.00", "O -2.59 1.49 0.00", "O -5.18 0.00 0.00", "Ti -1.72 0.01 -0.92", "Ti -4.31 -1.48 -0.92", "Ti -4.31 1.51 -0.92", "O 0.00 -2.99 0.00"]}}, "as_the_other_functionals_relaxed_it": {"rev-vdW-DF2": {"lattice_longer_by_percent": 0.1, "distance_from_its_Cl_to_Ti_ang": 3.94}, "vdW-DF2": {"lattice_longer_by_percent": 2.5, "distance_from_its_Cl_to_Ti_ang": 3.97}}, "orbital_levels_from_the_vacuum_eV": {"about": "An empty level within 1.2 eV of the vacuum is left out.", "r²SCAN+rVV10": {"free_adsorbate": {"highest_filled": -8.47, "lowest_empty": -1.39}}}, "runs_below": "They are those on the slab with its adsorbate, and any that ran out of memory. The references' had like inputs, and are left out with their warnings. The first steps were stopped after six on purpose, which the DFT code can call a failure.", "run_times": ["relaxations with a learned potential, and not DFT (113 atoms): 20 s on one shared H100.", "search for poses with the learned potential PET-MAD-S 1.6.0 and D3 (113 atoms): 1,317 s on 16 vCPUs (AMD EPYC).", "r²SCAN+rVV10 first steps from several poses in the DFT code, 3 runs (113 atoms): 387 to 1,001 s each on 8 vCPUs (AMD EPYC).", "r²SCAN+rVV10 relaxation, 5 runs (113 atoms): 85 to 667 s each on 8 vCPUs (AMD EPYC).", "r²SCAN+rVV10 forces at displaced structures, for vibrations, in the DFT code (113 atoms): 2,563 s on 8 vCPUs (AMD EPYC).", "run in the DFT code that needed more memory, 2 runs: 558 to 624 s each on 8 vCPUs (AMD EPYC).", "r²SCAN+rVV10 single point (113 atoms): 414 s on 16 vCPUs (AMD EPYC).", "r²SCAN+rVV10 single point, 3 runs (113 atoms): 400 to 511 s each on 8 vCPUs (AMD EPYC).", "rev-vdW-DF2 relaxation (113 atoms): 199 s on 8 vCPUs (AMD EPYC).", "rev-vdW-DF2 single point (113 atoms): 150 s on 8 vCPUs (AMD EPYC).", "vdW-DF2 relaxation (113 atoms): 258 s on 8 vCPUs (AMD EPYC).", "vdW-DF2 single point (113 atoms): 173 s on 8 vCPUs (AMD EPYC)."]}